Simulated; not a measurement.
{"formula": "La2Pt3Sn", "space_group": "P6_3/mmc", "property": "Bader charges", "method": {"name": "r²SCAN, with Bader's analysis of the density", "program": "our DFT code", "known_error": "In our tests on over 100 crystals, our DFT code's and VASP's mean charges of an element differed by 0.01 e in the median, and by about 0.3 e at most, in perchlorates, where our DFT code's match a calculation with all the electrons."}, "notes": ["Sites are numbered by element in the order of the structure's list, and are given only where an element's atoms differ by 0.05 e or more.", "A Bader charge is not an oxidation state: in a salt it's usually smaller, and in an alloy it also counts how the atoms share the space.", "Our own script averages the atoms' charges, and gives any maximum of the density on a bond between two like atoms of a non-metal or metalloid to those atoms.", "Electrons between the atoms, as in an electride, count as an atom's unless the density has a maximum there.", "The values leave out spin–orbit coupling."], "structure": {"cell": {"a": 4.537, "c": 16.364}, "sites": [["La", "4e", 0, 0, 0.1191], ["Pt", "2c", "1/3", "2/3", 0.25], ["Pt", "4f", "1/3", "2/3", 0.5011], ["Sn", "2d", "1/3", "2/3", 0.75]], "relaxed_in": "r²SCAN", "starting_structure": "a calculated one from the Alexandria database"}, "values": {"mean_charges_e": {"La": 1.69, "Pt": -1.08, "Sn": -0.13}, "charges_of_unlike_sites_e": {"Pt1": -1.45, "Pt2": -0.9}, "mean_basin_volumes_Å3": {"La": 21.6, "Pt": 26.0, "Sn": 24.7}}, "ground_state": {"method": "r²SCAN", "program": "our DFT code", "energy_above_hull_meV_per_atom": 77, "magnetic_order": "none"}, "run_times": {"this_property": ["Our DFT code, r²SCAN single point with Bader charges (12 atoms, 363 k-points): 44 s on 4 vCPUs (Intel Xeon)."]}}